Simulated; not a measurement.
{"formula": "RbKNpF6", "space_group": "P-31c", "property": "effective masses", "method": {"name": "r²SCAN without spin–orbit coupling or phonons, as the bare bands' conductivity masses, averaged over each edge's carriers at 300 K", "program": "The DFT code and BoltzTraP2 26.3.1"}, "notes": ["A carrier's mass is the harmonic mean over directions.", "The distance to the next band is the least at one k-point, among the states within 0.1 eV of the edge.", "The masses are averaged over magnetic domains.", "The moments are held in their order, which a real crystal may have lost at 300 K. Another order, even of nearly the same energy, can halve or double a heavy mass.", "Values are capped at 50 mₑ. A heavier mass is only rough, and the interpolation's noise can make it far too light.", "In reality an actinide's 5f bands are much changed by spin–orbit coupling and by correlation, which are left out, so the figures for any edge that is made of them are only a rough guide.", "The remaining notes are on the crystal's structure and ground state.", "A partly filled 5f shell has several states in r²SCAN, and a calculation can end in one that is up to 0.1 eV per atom above the lowest, with another gap and another ranking of the magnetic orders.", "The ground state's moments on neptunium are the spins alone, without the orbital moments that spin–orbit coupling brings. The real moments on neptunium, and their order, may be quite different, or they may vanish.", "r²SCAN puts the filled 5f levels of neptunium too high and the empty ones too low, so the real gap may be much wider than r²SCAN's, as it was by 1.5 to 2 eV in our tests of three dioxides.", "r²SCAN can choose the wrong magnetic order, or give one to a crystal that really has none."], "caution": "Some of these results are doubtful; see the notes after them.", "values": {"electron_mass_mₑ": "over 50", "electron_masses_by_direction_mₑ": {"in the ab plane": "over 50", "along c": "over 50"}, "electron_density_of_states_mass_mₑ": 32, "effective_density_of_conduction_states_at_300_K_per_cm3": 4.6e+21, "distance_to_the_next_conduction_band_of_its_spin_eV": 0.0, "hole_mass_mₑ": "over 50", "hole_masses_by_direction_mₑ": {"in the ab plane": "over 50", "along c": "over 50"}, "hole_density_of_states_mass_mₑ": 35, "effective_density_of_valence_states_at_300_K_per_cm3": 5.1e+21, "distance_to_the_next_valence_band_of_its_spin_eV": 0.0}, "structure": {"cell": {"a": 6.632, "c": 10.381}, "sites": [["Rb", "2b", 0, 0, 0], ["K", "2c", "1/3", "2/3", 0.25], ["Np", "2d", "2/3", "1/3", 0.25], ["F", "12i", 0.0539, 0.3931, 0.6379]], "relaxed_in": "r²SCAN", "starting_structure": "a calculated one from the Alexandria database"}, "ground_state": {"method": "r²SCAN", "program": "dft", "energy_above_hull_meV_per_atom": 67, "magnetic_order": "antiferromagnetic"}, "notes_on_the_results": {"notes": ["Electrons: 11000 mₑ in the ab plane and 53000 along c, with a harmonic mean of 15000. Their density-of-states mass, with all bands and valleys, is 32.4 mₑ. Two bands of one spin meet at the edge, to within 5 meV.", "Holes: 3600 mₑ in the ab plane and 49000 along c, with a harmonic mean of 5200. Their density-of-states mass, with all bands and valleys, is 34.7 mₑ. Two bands of one spin meet at the edge, to within 5 meV.", "The gap of these bands, 2.02 eV, is well under HSE06's, 4.19, so their edges may be other states than the real ones, or have other shapes.", "The magnetic cell is twice as large as the crystal's primitive cell. That folds the bands, so the next band can be the same one, brought from another wavevector."], "on_the_method": {"known_error": "We have no test on magnets or on bands as narrow as its electrons' and holes', whose masses depend strongly on the functional, and whose real carriers often hop as small polarons."}}, "run_times": {"this_property": ["r²SCAN single point with band energies, 4 runs (36 atoms, 54 k-points, spin-polarised): from 2.1 min (bands at 28 k-points) to 15 min (bands at 320 k-points) on 16 vCPUs, summing to 26 min.", "BoltzTraP2, band interpolation and Boltzmann transport (36 atoms, 32 bands, 42 irreducible k-points): 4 s on 4 vCPUs (AMD EPYC).", "Together these used 7.0 vCPU-hours."]}}